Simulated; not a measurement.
{"formula": "NaNbO2F2", "space_group": "P2_1/c", "property": "Bader charges", "method": {"name": "r²SCAN, with Bader's analysis of the density", "program": "our DFT code", "known_error": "In our tests on over 100 crystals, our DFT code's and VASP's mean charges of an element differed by 0.01 e in the median, and by about 0.3 e at most, in perchlorates, where our DFT code's match a calculation with all the electrons."}, "notes": ["A Bader charge is not an oxidation state: in a salt it's usually smaller, and in an alloy it also counts how the atoms share the space.", "Our own script averages the atoms' charges, and gives any maximum of the density on a bond between two like atoms of a non-metal or metalloid to those atoms.", "The remaining notes are on the crystal's structure and ground state.", "In a wide-gap oxide of Ti, V, Nb, Ta, Mo or W, the gap in r²SCAN is typically 0 to 15% below the measured edge of absorption, by our tests."], "structure": {"cell": {"a": 7.939, "b": 5.383, "c": 7.599, "beta": 101.64}, "sites": [["Na", "4e", 0.1444, 0.2239, 0.3748], ["Nb", "4e", 0.3447, 0.7309, 0.1789], ["O", "4e", 0.3224, 0.648, 0.9435], ["O", "4e", 0.4549, 0.0671, 0.7906], ["F", "4e", 0.1198, 0.5576, 0.1886], ["F", "4e", 0.1903, 0.0267, 0.1176]], "relaxed_in": "r²SCAN", "starting_structure": "a calculated one from the Materials Project"}, "values": {"mean_charges_e": {"Na": 0.91, "Nb": 2.96, "O": -1.16, "F": -0.77}, "mean_basin_volumes_Å3": {"Na": 8.5, "Nb": 9.0, "O": 15.3, "F": 15.7}}, "ground_state": {"method": "r²SCAN", "program": "our DFT code", "energy_above_hull_meV_per_atom": 0, "magnetic_order": "none"}, "run_times": {"this_property": ["Our DFT code, r²SCAN single point with Bader charges (24 atoms, 120 k-points): 10 s on 16 vCPUs (AMD EPYC)."]}}